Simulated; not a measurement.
{"formula": "PaTiCl6", "space_group": "C2/m", "property": "orbital make-up of the electronic states", "method": {"name": "r²SCAN+U+rVV10 (U = 1.4 eV on Ti), with Löwdin's projections of the states", "program": "our DFT code", "known_error": "In our tests on eleven compounds of Cr to Ni, VASP's U, which acts on other orbitals than our DFT code's, gave the d states 1 to 9 points more of the valence edge, in one made the lowest empty state another band's, and moved the d states' centre up by up to 0.4 eV and the anion's p down by up to 0.6 in the five where those were compared, while another choice of orbitals often changes a share by 10 to 60% of itself."}, "notes": ["Our DFT code projects the states on free atoms' orbitals, made orthogonal by Löwdin's method, and our own script averages over energy, so counts and shares are approximate.", "A shell's centre is the mean energy of the middle 80% of its filled states, over all its element's atoms, and its marks are the means around their 10% and 90% points. Its count includes its share of the bonds, so a formally empty shell has one too.", "The U lowers the filled states of the shell that it acts on and raises the empty ones, so these figures depend on its size.", "In reality the 5f states of Pa are much changed by spin–orbit coupling and by correlation, which are left out, so their figures are only a rough guide.", "The shares of the highest filled and the lowest empty state are means over any states that are degenerate with them. Those within 0.3 eV can differ, since a flatter band nearby can outweigh that state.", "The rest of the states lies in shells that aren't named, such as most elements' outer s, or in no orbital, as between the atoms. Most metals' empty p shells aren't projected on, so their neighbours' counts and shares take in part of that weight.", "The d shell of Pa is wide enough to take in part of the neighbours' states, so its weight in the filled states can be too high.", "The remaining notes are on the crystal's structure and ground state.", "Few compounds of Pa have been made, so a missing competing phase is likelier than usual.", "A partly filled 5f shell has several states in r²SCAN, and a calculation can end in one that is up to 0.1 eV per atom above the lowest, with another gap and another ranking of the magnetic orders.", "r²SCAN puts the filled 5f levels of protactinium too high and the empty ones too low, so the real gap may be much wider than r²SCAN's, as it was by 1.5 to 2 eV in our tests of three dioxides.", "With spin–orbit coupling a gap in r²SCAN+U+rVV10 is usually too narrow, so it needn't be nearer the real one than the gap without.", "r²SCAN+U+rVV10 can choose the wrong magnetic order, or give one to a crystal that really has none."], "caution": "The crystal's structure or ground state is in some doubt; see the notes after the results.", "structure": {"cell": {"a": 6.427, "b": 11.002, "c": 6.419, "beta": 107.82}, "sites": [["Pa", "2a", 0, 0, 0], ["Ti", "2d", 0, 0.5, 0.5], ["Cl", "4i", 0.2527, 0, 0.7426], ["Cl", "8j", 0.237, 0.3376, 0.741]], "relaxed_in": "r²SCAN+U+rVV10 (U = 1.4 eV on Ti)", "starting_structure": "a calculated one from the Alexandria database"}, "values": {"filled_shells": {"Pa 6d": {"electrons_per_atom": 2.1, "centre_eV": null, "lower_mark_eV": null, "upper_mark_eV": -4.0}, "Pa 5f": {"electrons_per_atom": 1.8, "centre_eV": -1.51, "lower_mark_eV": -4.5, "upper_mark_eV": 0.0}, "Ti 3d": {"electrons_per_atom": 2.6, "centre_eV": -1.8, "lower_mark_eV": -6.1, "upper_mark_eV": -0.4}, "Cl 3p": {"electrons_per_atom": 5.3, "centre_eV": -4.3, "lower_mark_eV": -5.6, "upper_mark_eV": -3.3}}, "shares_within_0.3_eV_of_the_valence_band_top_percent": {"Pa 5f": 95, "Ti 3d": 5}, "shares_within_0.3_eV_of_the_conduction_band_bottom_percent": {"Pa 5f": 81, "Cl 3p": 9, "Ti 3d": 6, "Pa 6d": 1, "the rest": 3}, "shares_of_the_highest_filled_state_percent": {"Pa 5f": 89, "Ti 3d": 10, "Cl 3p": 1}, "shares_of_the_lowest_empty_state_percent": {"Pa 5f": 85, "Ti 3d": 6, "Cl 3p": 5, "the rest": 4}, "other_spins_edge_below_the_valence_band_top_eV": 2.97, "other_spins_edge_above_the_conduction_band_bottom_eV": 0.47, "top_and_bottom_have_opposite_spins": false}, "ground_state": {"method": "r²SCAN+U+rVV10", "program": "our DFT code", "energy_above_hull_meV_per_atom": 33, "magnetic_order": "ferromagnetic", "kind_of_order_is_decided_in_this_method": false}, "notes_on_the_results": {"notes": ["Part of Pa 6d lies far down, among the s bands, which pull its lower mark down to −16.6 eV, and can pull its centre too, which comes out at −7.19 eV, so neither is given as a value.", "Energies are from the valence-band top, and states are counted down to −12 eV, or −17 for Pa 6d, Ti 3d and Cl 3p. A shell may have gaps between its marks, so its centre is a mean and needn't be a level. Weight in a distant band can pull a mark far out, and the centre too.", "The remaining notes are on the crystal's structure and ground state.", "The ground state's moments on protactinium are the spins alone, without the orbital moments that spin–orbit coupling brings. The real moments on protactinium, and their order, may be quite different, or they may vanish.", "The magnetic order is undecided, since the lowest states are too close to rank with confidence.", "The electrons with a U may settle in several states, and this is the lowest that a search found in this cell."]}, "run_times": {"this_property": ["Our DFT code, r²SCAN+U+rVV10 single point with density of states (8 atoms, 100 k-points, 1,089-point k-mesh for the density of states, spin-polarised): 1.7 min on 16 vCPUs (Intel Xeon)."]}}